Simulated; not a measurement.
{"series": "on Si(111), with one H on each top Si atom: M(NMe₂)₄ binds at Si–H and loses NMe₂ as HNMe₂", "what_changes": "the central atom M", "about": "These values are gathered from the members' own records, and the series may have further members that aren't given here. A pair of members is compared in the methods that have both. The methods disagree on it if two put it in opposite orders, each by more than any stated margin, and it's otherwise too close to tell if one is within that margin. Signs are counted likewise. A percentage is null where the mean size is within the margin. Agreement between methods doesn't show that they're right.", "quantities": [{"quantity": "the adsorption energy, in eV", "methods_and_checks": [{"for": ["Sn", "Ti"], "about": "Plane-wave PAW DFT on slabs in VASP 6.6.1, with no zero-point terms. A learned potential proposed the structures, r²SCAN+rVV10 converged them, and any other method is a single point on those. This sort of step hasn't been checked against measurements. Where 17 of our saddles' energies from the gas were set against experiments, mostly for small molecules on silicon and metals, r²SCAN+rVV10 was off by 0.38 eV on average (70% of their mean size), and too low in 16. On the same structures the error was 0.30 eV (55%) in rev-vdW-DF2, 0.28 eV (51%) in RPBE. These checks, and any counts of repeated searches, are from calculations in our DFT code, another code. On our DFT code's structures for 81 cases, VASP's barriers and energies differed from that code's by a mean 0.016 eV in r²SCAN+rVV10 (1.4% of their mean size), by 0.009 eV or less in HSE06-D3(BJ) and RPBE (under 1%), and by 0.031 eV in rev-vdW-DF2 (3%). In the 38 quickest of 64 cases that were repeated whole, r²SCAN+rVV10's values differed by a median 0.013 eV (1%). But three of those searches ended with another path or site, and had values up to fourfold, or 1.5 eV, apart. RPBE has no dispersion term, so can put a state that dispersion binds, as it does a large adsorbed molecule, far too high. The methods' agreement is therefore also counted without it."}, {"for": ["Zr"], "about": "Plane-wave PAW DFT on slabs in VASP 6.6.1, with no zero-point terms. A learned potential proposed the structures, r²SCAN+rVV10 converged them, and any other method is a single point on those. This sort of step hasn't been checked against measurements. Where 17 of our saddles' energies from the gas were set against experiments, mostly for small molecules on silicon and metals, r²SCAN+rVV10 was off by 0.38 eV on average (70% of their mean size), and too low in 16. On the same structures the error was 0.30 eV (55%) in rev-vdW-DF2, 0.28 eV (51%) in RPBE. These checks, and any counts of repeated searches, are from calculations in our DFT code, another code. On our DFT code's structures for 81 cases, VASP's barriers and energies differed from that code's by a mean 0.016 eV in r²SCAN+rVV10 (1.4% of their mean size), by 0.009 eV or less in HSE06-D3(BJ) and RPBE (under 1%), and by 0.031 eV in rev-vdW-DF2 (3%). In the 38 quickest of 64 cases that were repeated whole, r²SCAN+rVV10's values differed by a median 0.013 eV (1%). But three of those searches ended with another path or site, and had values up to fourfold, or 1.5 eV, apart. RPBE has no dispersion term, so can put a state that dispersion binds, as it does a large adsorbed molecule, far too high. The methods' agreement is therefore also counted without it. A value “on a cluster” is a hybrid's on the slab, corrected to the named method on a cluster that is cut from it, and so isn't independent of that hybrid's."}], "members": [{"member": "Sn", "r²SCAN+rVV10": -0.57, "HSE06-D3(BJ)": -0.71, "rev-vdW-DF2": -0.6, "RPBE": 0.54}, {"member": "Ti", "r²SCAN+rVV10": -0.57, "HSE06-D3(BJ)": -0.69, "rev-vdW-DF2": -0.57, "RPBE": 0.55}, {"member": "Zr", "note": "Its own record lists a doubt.", "r²SCAN+rVV10": -0.62, "HSE06-D3(BJ)": -0.79, "rev-vdW-DF2": -0.65, "RPBE": 0.53, "ωB97M-V on a cluster": -0.74}], "agreement": {"margin": 0.03, "all methods but RPBE and ωB97M-V on a cluster": {"on_each_member's_sign": {"agree": 3, "disagree": 0}, "on_each_pair's_order": {"agree": 2, "disagree": 0, "too_close_to_tell": 1}}, "all methods": {"on_each_member's_sign": {"agree": 0, "disagree": 3}, "on_each_pair's_order": {"agree": 0, "disagree": 0, "too_close_to_tell": 3}}, "HSE06-D3(BJ) against r²SCAN+rVV10": {"on_each_member's_sign": {"agree": 3, "disagree": 0}, "on_each_pair's_order": {"agree": 2, "disagree": 0, "too_close_to_tell": 1}, "mean_difference": -0.143, "mean_absolute_difference_as_percent_of_the_mean_size": 24.4, "mean_absolute_difference_in_changes_between_members_as_percent_of_their_mean_size": 100.0}, "rev-vdW-DF2 against r²SCAN+rVV10": {"on_each_member's_sign": {"agree": 3, "disagree": 0}, "on_each_pair's_order": {"agree": 2, "disagree": 0, "too_close_to_tell": 1}, "mean_difference": -0.02, "mean_absolute_difference_as_percent_of_the_mean_size": 3.4, "mean_absolute_difference_in_changes_between_members_as_percent_of_their_mean_size": 60.0}, "RPBE against r²SCAN+rVV10": {"on_each_member's_sign": {"agree": 0, "disagree": 3}, "on_each_pair's_order": {"agree": 0, "disagree": 0, "too_close_to_tell": 3}, "mean_difference": 1.13, "mean_absolute_difference_as_percent_of_the_mean_size": 192.0, "mean_absolute_difference_in_changes_between_members_as_percent_of_their_mean_size": 80.0}}}, {"quantity": "the reaction energy, in eV", "methods_and_checks": [{"for": ["Sn", "Ti"], "about": "Plane-wave PAW DFT on slabs in VASP 6.6.1, with no zero-point terms. A learned potential proposed the structures, r²SCAN+rVV10 converged them, and any other method is a single point on those. This sort of step hasn't been checked against measurements. Where 17 of our saddles' energies from the gas were set against experiments, mostly for small molecules on silicon and metals, r²SCAN+rVV10 was off by 0.38 eV on average (70% of their mean size), and too low in 16. On the same structures the error was 0.30 eV (55%) in rev-vdW-DF2, 0.28 eV (51%) in RPBE. These checks, and any counts of repeated searches, are from calculations in our DFT code, another code. On our DFT code's structures for 81 cases, VASP's barriers and energies differed from that code's by a mean 0.016 eV in r²SCAN+rVV10 (1.4% of their mean size), by 0.009 eV or less in HSE06-D3(BJ) and RPBE (under 1%), and by 0.031 eV in rev-vdW-DF2 (3%). In the 38 quickest of 64 cases that were repeated whole, r²SCAN+rVV10's values differed by a median 0.013 eV (1%). But three of those searches ended with another path or site, and had values up to fourfold, or 1.5 eV, apart. RPBE has no dispersion term, so can put a state that dispersion binds, as it does a large adsorbed molecule, far too high. The methods' agreement is therefore also counted without it."}, {"for": ["Zr"], "about": "Plane-wave PAW DFT on slabs in VASP 6.6.1, with no zero-point terms. A learned potential proposed the structures, r²SCAN+rVV10 converged them, and any other method is a single point on those. This sort of step hasn't been checked against measurements. Where 17 of our saddles' energies from the gas were set against experiments, mostly for small molecules on silicon and metals, r²SCAN+rVV10 was off by 0.38 eV on average (70% of their mean size), and too low in 16. On the same structures the error was 0.30 eV (55%) in rev-vdW-DF2, 0.28 eV (51%) in RPBE. These checks, and any counts of repeated searches, are from calculations in our DFT code, another code. On our DFT code's structures for 81 cases, VASP's barriers and energies differed from that code's by a mean 0.016 eV in r²SCAN+rVV10 (1.4% of their mean size), by 0.009 eV or less in HSE06-D3(BJ) and RPBE (under 1%), and by 0.031 eV in rev-vdW-DF2 (3%). In the 38 quickest of 64 cases that were repeated whole, r²SCAN+rVV10's values differed by a median 0.013 eV (1%). But three of those searches ended with another path or site, and had values up to fourfold, or 1.5 eV, apart. RPBE has no dispersion term, so can put a state that dispersion binds, as it does a large adsorbed molecule, far too high. The methods' agreement is therefore also counted without it. A value “on a cluster” is a hybrid's on the slab, corrected to the named method on a cluster that is cut from it, and so isn't independent of that hybrid's."}], "members": [{"member": "Sn", "r²SCAN+rVV10": -0.79, "HSE06-D3(BJ)": -1.07, "rev-vdW-DF2": -0.87, "RPBE": 0.04}, {"member": "Ti", "r²SCAN+rVV10": 0.03, "HSE06-D3(BJ)": -0.26, "rev-vdW-DF2": -0.03, "RPBE": 0.87}, {"member": "Zr", "note": "Its own record lists a doubt.", "r²SCAN+rVV10": -0.23, "HSE06-D3(BJ)": -0.52, "rev-vdW-DF2": -0.27, "RPBE": 0.68, "ωB97M-V on a cluster": -0.36}], "agreement": {"margin": 0.03, "all methods but RPBE and ωB97M-V on a cluster": {"on_each_member's_sign": {"agree": 2, "disagree": 0, "too_close_to_tell": 1}, "on_each_pair's_order": {"agree": 3, "disagree": 0}}, "all methods": {"on_each_member's_sign": {"agree": 0, "disagree": 3}, "on_each_pair's_order": {"agree": 3, "disagree": 0}}, "HSE06-D3(BJ) against r²SCAN+rVV10": {"on_each_member's_sign": {"agree": 2, "disagree": 0, "too_close_to_tell": 1}, "on_each_pair's_order": {"agree": 3, "disagree": 0}, "mean_difference": -0.287, "mean_absolute_difference_as_percent_of_the_mean_size": 81.9, "mean_absolute_difference_in_changes_between_members_as_percent_of_their_mean_size": 1.2}, "rev-vdW-DF2 against r²SCAN+rVV10": {"on_each_member's_sign": {"agree": 2, "disagree": 0, "too_close_to_tell": 1}, "on_each_pair's_order": {"agree": 3, "disagree": 0}, "mean_difference": -0.06, "mean_absolute_difference_as_percent_of_the_mean_size": 17.1, "mean_absolute_difference_in_changes_between_members_as_percent_of_their_mean_size": 4.9}, "RPBE against r²SCAN+rVV10": {"on_each_member's_sign": {"agree": 0, "disagree": 2, "too_close_to_tell": 1}, "on_each_pair's_order": {"agree": 3, "disagree": 0}, "mean_difference": 0.86, "mean_absolute_difference_as_percent_of_the_mean_size": 245.7, "mean_absolute_difference_in_changes_between_members_as_percent_of_their_mean_size": 9.8}}}]}